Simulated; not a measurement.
{"formula": "CaLa2Ni8Pt", "space_group": "R-3m", "property": "electric field gradients and quadrupole couplings", "method": {"name": "r²SCAN", "program": "our DFT code", "known_error": "These runs use our DFT code's usual PAW data, as the ground state did."}, "notes": ["The gradients are for atoms at rest. Vzz is the tensor's principal value of largest size. A coupling is the size of eQVzz/h, for the isotope's tabulated quadrupole moment Q (Stone, IAEA, INDC(NDS)-0833, 2021). A site's number counts its element's sites in the structure's order.", "Spin–orbit coupling is left out, which can move the gradients at and beside Pt. In our tests it moved some heavy elements' by next to nothing, and Bi's in Bi₂Se₃ by over half.", "We haven't compared a gradient at Pt with measurement, so the known error doesn't cover it.", "The gradients are those of the magnetic state, whose order, uneven filling of the orbitals or slight distortion can give a site a gradient or an asymmetry that the structure's symmetry forbids. Where it makes a site's atoms differ, the largest is given. An NQR line leaves out the hyperfine field of that order, which would split it."], "caution": "Some of these results are doubtful; see the notes after them.", "structure": {"cell": {"a": 5.028, "c": 25.25}, "sites": [["Ca", "3a", 0, 0, 0], ["La", "6c", 0, 0, 0.1332], ["Ni", "6c", 0, 0, 0.3325], ["Ni", "18h", 0.166, 0.834, 0.2571], ["Pt", "3b", 0, 0, 0.5]], "relaxed_in": "r²SCAN", "starting_structure": "a calculated one from the Open Quantum Materials Database"}, "values": {"sites": {"Ca": {"Vzz_1e21_V_per_m2": 3.87, "asymmetry": 0.0, "isotope": "43Ca", "quadrupole_coupling_size_MHz": 3.81, "highest_NQR_line_MHz": 0.817}, "La": {"Vzz_1e21_V_per_m2": 2.73, "asymmetry": 0.0, "isotope": "139La", "quadrupole_coupling_size_MHz": 13.6, "highest_NQR_line_MHz": 2.92}, "Ni1": {"Vzz_1e21_V_per_m2": 1.94, "asymmetry": 0.0, "isotope": "61Ni", "quadrupole_coupling_size_MHz": 7.59, "highest_NQR_line_MHz": 3.79}, "Ni2": {"Vzz_1e21_V_per_m2": -2.55, "asymmetry": 0.81, "isotope": "61Ni", "quadrupole_coupling_size_MHz": 10.0, "highest_NQR_line_MHz": 5.52}, "Pt": {"Vzz_1e21_V_per_m2": -39.6, "asymmetry": 0.0, "Vzz_axis": "along c"}}}, "ground_state": {"method": "r²SCAN", "program": "our DFT code", "energy_above_hull_meV_per_atom": 65, "magnetic_order": "ferromagnetic", "kind_of_order_is_decided_in_this_method": false}, "notes_on_the_results": {"notes": ["By Löwdin's projections in our DFT code, Pt's d orbitals hold 8.99 electrons, and dxy + dx²−y² − (dxz + dyz)/2 − dz² is +0.04, with z along the axis of Vzz. These counts move charge from anions to cations, so they compare only between sites with like neighbours, and to about 0.03 electron. A positive imbalance makes Vzz more positive, but uneven p orbitals, which aren't counted, often outweigh it.", "The gradient at Pt is what is left of large parts that cancel.", "The gradient at Ni1 and Ni2 is less sure than the known error says. In our repeats of gradients over 0.3 × 10²¹ V/m² that passed our other checks, our DFT code's and VASP's sizes differed by over a quarter at 17 of 48 sites of Ni, against 4% of the sites of most other elements.", "At Ca, La, Ni1 and Ni2, a coarser mesh of k-points may change the gradient by up to a quarter, or by 0.04 × 10²¹ V/m² where it is small.", "Where the asymmetry is near 1, Vzz's sign and axis say little.", "The remaining notes are on the crystal's structure and ground state.", "The magnetic order is undecided, since the lowest states are too close to rank with confidence. DFT often gives a metal weak moments that the real one lacks, so this one's may not be real."]}, "run_times": {"this_property": ["Our DFT code, r²SCAN single point with electric field gradients (12 atoms, 1,323 k-points, spin-polarised): 91 s on 16 vCPUs (Intel Xeon).", "Our DFT code, r²SCAN single point with electric field gradients on a coarser k-mesh as a check (12 atoms, 500 k-points, spin-polarised): 4.1 min on 4 vCPUs (Intel Xeon).", "Our DFT code, r²SCAN single point (12 atoms, 512 k-points, spin-polarised): 48 s on 16 vCPUs (AMD EPYC).", "Together these used 54 vCPU-minutes."]}}